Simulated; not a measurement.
{"series": "Core levels after adsorption of the compounds MCl4 on β-Si₃N₄(0001) with 6.0 F and 6.0 NH per nm²", "what_changes": "the central atom M", "about": "These values are gathered from the members' own records, and the series may have further members that aren't given here. A pair of members is compared in the methods that have both. The methods disagree on it if two put it in opposite orders, each by more than any stated margin, and it's otherwise too close to tell if one is within that margin. Signs are counted likewise. A percentage is null where the mean size is within the margin. Agreement between methods doesn't show that they're right.", "quantities": [{"quantity": "shift of the named atom's line from the free molecule's, in eV", "methods_and_checks": ["Plane-wave PAW DFT in VASP 6.6.1, as the difference of total energies with and without a core hole, corrected on a surface for the hole's periodic images. Each functional takes the same structure, which r²SCAN+rVV10 in our DFT code relaxed, mostly from a learned potential's proposal. Each element's binding energies are tied to one measured line, so the functionals' agreement on their size shows little, and it's their changes between members that test them. The runs have a frozen core, and on our test molecules r²SCAN's 2p shifts of Al, Si, P and S were on average 6 to 7% larger than all-electron PySCF's, by up to 0.6 eV, and some metals' were off by as large a share or more. A small shift whose initial- and final-state parts nearly cancel can be off by a larger one. A member with unlike atoms of an element gives the sort that its note names. Unless the quantity names an element, that atom can be of another element from one member to the next, as the one that binds comes first. Outside metals each face has its own zero, its vacuum level, so a change of binding energy between faces includes that of their potentials, and spectra wouldn't show it as it stands. Members can differ in their site and coverage, and their own records have the known errors."], "members": [{"member": "ZrCl4", "note": "3d5/2 of Zr in ZrCl4, bonded to 4 Cl, and to F of the surface; counted from free ZrCl4's Zr bonded to 4 Cl; its own record has a doubt; its sort is unchecked against measurements. Its energy was slow to settle, probably as electrons drifted into a level that the hole pulls down, so every functional's value may include some or all of that transfer. Its values, but for PBEsol's, are from a second start, which stops sooner, with less transfer of electrons, and where a transfer is real the first may be the better.", "PBEsol": -1.16}, {"member": "HfCl4", "note": "4f7/2 of Hf in HfCl4, bonded to 4 Cl, and to F of the surface; counted from free HfCl4's Hf bonded to 4 Cl; its sort is unchecked against measurements", "HSE06": -1.1, "PBEsol": -1.15}]}, {"quantity": "Cl 2p3/2 binding energy from the clean face's vacuum level, in eV", "methods_and_checks": ["Plane-wave PAW DFT in VASP 6.6.1, as the difference of total energies with and without a core hole, corrected on a surface for the hole's periodic images. Each functional takes the same structure, which r²SCAN+rVV10 in our DFT code relaxed, mostly from a learned potential's proposal. Each element's binding energies are tied to one measured line, so the functionals' agreement on their size shows little, and it's their changes between members that test them. The runs have a frozen core, and on our test molecules r²SCAN's 2p shifts of Al, Si, P and S were on average 6 to 7% larger than all-electron PySCF's, by up to 0.6 eV, and some metals' were off by as large a share or more. A small shift whose initial- and final-state parts nearly cancel can be off by a larger one. A member with unlike atoms of an element gives the sort that its note names. Unless the quantity names an element, that atom can be of another element from one member to the next, as the one that binds comes first. Outside metals each face has its own zero, its vacuum level, so a change of binding energy between faces includes that of their potentials, and spectra wouldn't show it as it stands. Members can differ in their site and coverage, and their own records have the known errors."], "members": [{"member": "ZrCl4", "note": "2p3/2 of Cl in ZrCl4, bonded to Zr; its sort is unchecked against measurements", "r²SCAN": 204.62, "HSE06": 204.63, "PBEsol": 204.61}, {"member": "HfCl4", "note": "2p3/2 of Cl in HfCl4, bonded to Hf; its sort is unchecked against measurements", "r²SCAN": 204.71, "HSE06": 204.71, "PBEsol": 204.69}], "agreement": {"margin": 0.1, "all methods": {"on_each_member's_sign": {"agree": 2, "disagree": 0}, "on_each_pair's_order": {"agree": 0, "disagree": 0, "too_close_to_tell": 1}}, "HSE06 against r²SCAN": {"on_each_member's_sign": {"agree": 2, "disagree": 0}, "on_each_pair's_order": {"agree": 0, "disagree": 0, "too_close_to_tell": 1}, "mean_difference": 0.005, "mean_absolute_difference_as_percent_of_the_mean_size": 0.0, "mean_absolute_difference_in_changes_between_members_as_percent_of_their_mean_size": null}, "PBEsol against r²SCAN": {"on_each_member's_sign": {"agree": 2, "disagree": 0}, "on_each_pair's_order": {"agree": 0, "disagree": 0, "too_close_to_tell": 1}, "mean_difference": -0.015, "mean_absolute_difference_as_percent_of_the_mean_size": 0.0, "mean_absolute_difference_in_changes_between_members_as_percent_of_their_mean_size": null}}}]}